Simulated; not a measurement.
{"material": "monolayer SnS₂ on Sn(100)", "family": "contacts to monolayer semiconductors", "design": {"channel": "SnS2", "contact": "Sn", "face": null}, "system": "monolayer SnS₂ on Sn(100)", "channel": "SnS₂", "contact": "Sn", "contact_structure": "white tin", "contact_face": "(100)", "method": "One unstrained sheet on a slab of the contact, relaxed in r²SCAN+rVV10 by our DFT code, with 0.1 eV of Gaussian smearing, from a structure that the learned potential PET-MAD had chosen and relaxed. The free sheet's HSE06 band edges, with spin–orbit shifts from r²SCAN in VASP, are placed by the electrostatic potential at the sheet's innermost atoms. The values are the cells' weighted mean.", "check_against_measurements": {"summary": "Against published spectra of 18 monolayers on clean conductors (such as those of Bruix et al.), hole barriers were 0.20 eV off (root mean square, and 0.64 at worst), and the change from one channel to another 0.13 eV off, while three monolayer transistors' electron barriers (Xing et al. and Liu et al.) were 0.16 to 0.63 eV under the calculated ones. The change from one contact to another is much less sure: in those spectra it was 0.23 eV off, no better than predicting no change (0.20), and in devices, mostly of thicker flakes that were calculated as one sheet, it was 0.34 eV off against 0.42, a gain that rests on one laboratory's series, with only 5 of 14 large calculated changes measured at half their size or more. One more measured contact gave no result, as its relaxation didn't settle. A later comparison, with one spectrum each of MoSSe, WSSe, PtTe₂, phosphorene, arsenene and PbI₂ (such as that of Sakano et al.), was worse: their hole barriers were 0.38 eV off (0.73 for phosphorene), and a change of channel 0.41 eV, against 0.73 for predicting none. Beyond those, only the dichalcogenides of Mo and W, PtSe₂, InSe and GaSe were compared. The other properties, the metallic compounds and most of the other contacts weren't.", "properties": {"electron barrier": {"bar": "missed, with an error of 0.23 eV in a change of contact in spectra, against 0.20 for predicting no change, though it met the bar in devices and, over all the spectra, for a change of channel", "least_change_taken_as_resolved": "0.45 eV"}, "hole barrier": {"bar": "missed, with an error of 0.23 eV in a change of contact in spectra, against 0.20 for predicting no change, though it met the bar in devices and, over all the spectra, for a change of channel", "least_change_taken_as_resolved": "0.45 eV"}}, "failed": {"a barrier's change between two contacts, against spectra": "an error in a change of 0.23 eV, against a bar of 0.40 and 0.20 for predicting no change, though it beat that against devices"}}, "limits": "This is an ideal, clean and static contact to an undoped sheet, unlike a metal that is evaporated straight onto one. The free sheet's edges are moved rigidly, which leaves out the contact's screening of the gap and the mixing of their states. Barriers read from transistors can be far lower. Only pure Fe, Co and Ni have spin, and no charge density wave is looked for, though a contact's free top layer can relax into one. The sheet can shift one thin slab's work function by up to about 0.3 eV.", "definitions": "The electron barrier is the sheet's conduction edge less the Fermi level, and the hole barrier the Fermi level less its valence edge. The spacing is between the two facing planes of atoms. The work of separation parts the two without letting either relax.", "free_sheet": {"structure": "1T", "lattice_A": [3.655, 3.655], "ionisation_energy_eV": 7.399, "electron_affinity_eV": 4.935}, "values": {"electron_barrier_eV": 0.213, "hole_barrier_eV": 2.251, "work_function_of_slab_underside_eV": 4.17, "vacuum_level_change_on_adding_sheet_eV": 0.987, "rigid_work_of_separation_J_per_m2": 0.431, "spacing_between_outer_planes_A": 3.042}, "cells": [{"contact_thickness": "4 planes", "contact_strains": [-0.0001, -0.0008], "area_A2": 185.13, "weight": 0.5, "values": {"electron_barrier_eV": 0.225, "hole_barrier_eV": 2.239, "work_function_of_slab_underside_eV": 4.177, "vacuum_level_change_on_adding_sheet_eV": 0.987, "rigid_work_of_separation_J_per_m2": 0.404, "spacing_between_outer_planes_A": 3.166}, "largest_force_eV_per_A": 0.032, "structure_from_learned_potential": {"cell_A": [[-0.0, 6.331, 0.0], [-29.242, 0.0, 0.0], [0.0, 0.0, 28.72]], "symbols": ["Sn", "S", "S", "Sn", "S", "S", "Sn", "S", "S", "Sn", "S", "S", "Sn", "S", "S", "Sn", "S", "S", "Sn", "S", "S", "Sn", "S", "S", "Sn", "S", "S", "Sn", "S", "S", "Sn", "S", "S", "Sn", "S", "S", "Sn", "S", "S", "Sn", "S", "S", "Sn", "S", "S", "Sn", "S", "S", "Sn", "Sn", "Sn", "Sn", "Sn", "Sn", "Sn", "Sn", "Sn", "Sn", "Sn", "Sn", "Sn", "Sn", "Sn", "Sn", "Sn", "Sn", "Sn", "Sn", "Sn", "Sn", "Sn", "Sn", "Sn", "Sn", "Sn", "Sn", "Sn", "Sn", "Sn", "Sn", "Sn", "Sn", "Sn", "Sn", "Sn", "Sn", "Sn", "Sn", "Sn", "Sn", "Sn", "Sn", "Sn", "Sn", "Sn", "Sn", "Sn", "Sn", "Sn", "Sn", "Sn", "Sn", "Sn", "Sn", "Sn", "Sn", "Sn", "Sn", "Sn", "Sn", "Sn", "Sn", "Sn", "Sn", "Sn", "Sn", "Sn", "Sn", "Sn", "Sn", "Sn", "Sn", "Sn", "Sn", "Sn", "Sn", "Sn", "Sn"], "positions_A": [[-37.97, 1.68, 20.267], [-37.969, 3.798, 21.712], [-36.141, 2.726, 18.748], [-39.803, 4.839, 20.255], [-39.796, 6.95, 21.72], [-37.97, 5.905, 18.745], [-34.324, 1.676, 20.26], [-34.314, 3.789, 21.718], [-32.487, 2.738, 18.747], [-36.134, 4.84, 20.254], [-36.144, 6.95, 21.718], [-34.316, 5.896, 18.747], [-30.659, 1.673, 20.249], [-30.658, 3.782, 21.719], [-28.836, 2.737, 18.741], [-32.481, 4.843, 20.268], [-32.487, 6.962, 21.714], [-30.661, 5.89, 18.749], [-26.995, 1.675, 20.258], [-27.005, 3.789, 21.712], [-25.179, 2.724, 18.745], [-28.839, 4.843, 20.264], [-28.83, 6.96, 21.711], [-27.005, 5.895, 18.745], [-23.349, 1.678, 20.263], [-23.349, 3.796, 21.707], [-21.519, 2.724, 18.747], [-25.182, 4.838, 20.247], [-25.174, 6.948, 21.714], [-23.348, 5.905, 18.736], [-19.701, 1.673, 20.258], [-19.692, 3.787, 21.715], [-17.863, 2.737, 18.743], [-21.512, 4.838, 20.251], [-21.523, 6.949, 21.715], [-19.692, 5.892, 18.747], [-16.036, 1.672, 20.251], [-16.038, 3.78, 21.72], [-14.211, 2.735, 18.748], [-17.859, 4.842, 20.267], [-17.866, 6.96, 21.713], [-16.036, 5.888, 18.751], [-12.374, 1.676, 20.262], [-12.383, 3.79, 21.718], [-10.558, 2.726, 18.75], [-14.217, 4.842, 20.268], [-14.209, 6.959, 21.715], [-12.381, 5.897, 18.747], [-23.399, 3.549, 15.625], [-17.555, 3.565, 15.71], [-11.697, 3.546, 15.645], [-5.858, 3.546, 15.652], [0.002, 3.551, 15.711], [-23.396, 0.401, 15.714], [-17.549, 0.385, 15.629], [-11.707, 0.383, 15.689], [-5.845, 0.382, 15.678], [-0.004, 0.373, 15.635], [-14.622, 3.474, 15.68], [-8.778, 3.464, 15.585], [-2.932, 3.471, 15.686], [-26.316, 3.467, 15.615], [-20.482, 3.468, 15.623], [-14.631, 0.303, 15.601], [-8.776, 0.31, 15.7], [-2.923, 0.299, 15.596], [-26.325, 0.304, 15.655], [-20.468, 0.304, 15.645], [-26.318, 1.584, 12.855], [-20.469, 1.584, 12.855], [-14.621, 1.584, 12.855], [-8.773, 1.584, 12.855], [-2.924, 1.584, 12.855], [-26.318, 4.75, 12.855], [-20.469, 4.75, 12.855], [-14.621, 4.75, 12.855], [-8.773, 4.75, 12.855], [-2.924, 4.75, 12.855], [-17.545, 2.376, 12.854], [-11.696, 2.376, 12.854], [-5.848, 2.376, 12.854], [-29.241, 2.376, 12.854], [-23.393, 2.376, 12.854], [-17.545, 5.541, 12.854], [-11.696, 5.541, 12.854], [-5.848, 5.541, 12.854], [-29.241, 5.541, 12.854], [-23.393, 5.541, 12.854], [-0.0, 0.003, 9.896], [-23.394, 0.003, 9.896], [-17.545, 0.003, 9.896], [-11.697, 0.003, 9.896], [-5.849, 0.003, 9.896], [-0.0, 3.168, 9.896], [-23.394, 3.168, 9.896], [-17.545, 3.168, 9.896], [-11.697, 3.168, 9.896], [-5.849, 3.168, 9.896], [-20.469, 0.794, 9.895], [-14.621, 0.794, 9.895], [-8.772, 0.794, 9.895], [-2.924, 0.794, 9.895], [-26.317, 0.794, 9.895], [-20.469, 3.96, 9.895], [-14.621, 3.96, 9.895], [-8.772, 3.96, 9.895], [-2.924, 3.96, 9.895], [-26.317, 3.96, 9.895], [-2.925, 4.753, 7.001], [-26.318, 4.753, 7.001], [-20.47, 4.753, 7.001], [-14.621, 4.753, 7.001], [-8.773, 4.753, 7.001], [-2.925, 1.587, 7.001], [-26.318, 1.587, 7.001], [-20.47, 1.587, 7.001], [-14.621, 1.587, 7.001], [-8.773, 1.587, 7.001], [-23.393, 5.544, 7.0], [-17.545, 5.544, 7.0], [-11.697, 5.544, 7.0], [-5.848, 5.544, 7.0], [0.0, 5.544, 7.0], [-23.393, 2.378, 7.0], [-17.545, 2.378, 7.0], [-11.697, 2.378, 7.0], [-5.848, 2.378, 7.0], [0.0, 2.378, 7.0]]}, "structure_after_dft": {"cell_A": [[-0.0, 6.331, 0.0], [-29.242, 0.0, 0.0], [0.0, 0.0, 28.72]], "symbols": ["Sn", "S", "S", "Sn", "S", "S", "Sn", "S", "S", "Sn", "S", "S", "Sn", "S", "S", "Sn", "S", "S", "Sn", "S", "S", "Sn", "S", "S", "Sn", "S", "S", "Sn", "S", "S", "Sn", "S", "S", "Sn", "S", "S", "Sn", "S", "S", "Sn", "S", "S", "Sn", "S", "S", "Sn", "S", "S", "Sn", "Sn", "Sn", "Sn", "Sn", "Sn", "Sn", "Sn", "Sn", "Sn", "Sn", "Sn", "Sn", "Sn", "Sn", "Sn", "Sn", "Sn", "Sn", "Sn", "Sn", "Sn", "Sn", "Sn", "Sn", "Sn", "Sn", "Sn", "Sn", "Sn", "Sn", "Sn", "Sn", "Sn", "Sn", "Sn", "Sn", "Sn", "Sn", "Sn", "Sn", "Sn", "Sn", "Sn", "Sn", "Sn", "Sn", "Sn", "Sn", "Sn", "Sn", "Sn", "Sn", "Sn", "Sn", "Sn", "Sn", "Sn", "Sn", "Sn", "Sn", "Sn", "Sn", "Sn", "Sn", "Sn", "Sn", "Sn", "Sn", "Sn", "Sn", "Sn", "Sn", "Sn", "Sn", "Sn", "Sn", "Sn", "Sn", "Sn"], "positions_A": [[-37.97, 1.635, 20.269], [-37.97, 3.749, 21.725], [-36.14, 2.687, 18.762], [-39.801, 4.794, 20.26], [-39.798, 6.901, 21.726], [-37.969, 5.847, 18.766], [-34.322, 1.63, 20.266], [-34.316, 3.743, 21.725], [-32.492, 2.683, 18.763], [-36.137, 4.794, 20.262], [-36.14, 6.902, 21.726], [-34.318, 5.854, 18.76], [-30.659, 1.63, 20.253], [-30.659, 3.734, 21.721], [-28.835, 2.691, 18.754], [-32.485, 4.801, 20.264], [-32.484, 6.914, 21.722], [-30.658, 5.853, 18.759], [-26.999, 1.633, 20.254], [-27.0, 3.743, 21.716], [-25.172, 2.686, 18.754], [-28.838, 4.8, 20.266], [-28.832, 6.918, 21.719], [-27.011, 5.85, 18.756], [-23.349, 1.635, 20.264], [-23.349, 3.756, 21.714], [-21.525, 2.686, 18.753], [-25.179, 4.796, 20.247], [-25.178, 6.901, 21.715], [-23.349, 5.857, 18.75], [-19.698, 1.633, 20.251], [-19.697, 3.741, 21.714], [-17.863, 2.69, 18.752], [-21.517, 4.797, 20.247], [-21.518, 6.902, 21.714], [-19.687, 5.85, 18.755], [-16.038, 1.629, 20.25], [-16.038, 3.734, 21.719], [-14.204, 2.683, 18.762], [-17.861, 4.799, 20.265], [-17.865, 6.918, 21.717], [-16.04, 5.852, 18.757], [-12.376, 1.631, 20.266], [-12.382, 3.745, 21.724], [-10.557, 2.687, 18.762], [-14.214, 4.8, 20.261], [-14.214, 6.912, 21.72], [-12.379, 5.854, 18.759], [-23.392, 3.77, 15.572], [-17.545, 3.805, 15.605], [-11.699, 3.789, 15.577], [-5.844, 3.795, 15.576], [0.002, 3.797, 15.611], [-23.392, 0.638, 15.611], [-17.546, 0.611, 15.573], [-11.695, 0.635, 15.594], [-5.848, 0.637, 15.588], [0.004, 0.606, 15.576], [-14.62, 3.41, 15.606], [-8.771, 3.418, 15.592], [-2.923, 3.408, 15.609], [-26.316, 3.398, 15.586], [-20.469, 3.397, 15.588], [-14.62, 0.243, 15.588], [-8.772, 0.256, 15.613], [-2.923, 0.241, 15.588], [-26.317, 0.233, 15.596], [-20.468, 0.232, 15.594], [-26.318, 1.584, 12.877], [-20.469, 1.584, 12.877], [-14.621, 1.584, 12.877], [-8.773, 1.584, 12.877], [-2.924, 1.584, 12.877], [-26.318, 4.75, 12.877], [-20.469, 4.75, 12.877], [-14.621, 4.75, 12.877], [-8.773, 4.75, 12.877], [-2.924, 4.75, 12.877], [-17.545, 2.376, 12.876], [-11.696, 2.376, 12.876], [-5.848, 2.376, 12.876], [-29.241, 2.376, 12.876], [-23.393, 2.376, 12.876], [-17.545, 5.541, 12.876], [-11.696, 5.541, 12.876], [-5.848, 5.541, 12.876], [-29.241, 5.541, 12.876], [-23.393, 5.541, 12.876], [-0.0, 0.003, 9.888], [-23.394, 0.003, 9.888], [-17.545, 0.003, 9.888], [-11.697, 0.003, 9.888], [-5.849, 0.003, 9.888], [-0.0, 3.168, 9.888], [-23.394, 3.168, 9.888], [-17.545, 3.168, 9.888], [-11.697, 3.168, 9.888], [-5.849, 3.168, 9.888], [-20.469, 0.794, 9.888], [-14.621, 0.794, 9.888], [-8.772, 0.794, 9.888], [-2.924, 0.794, 9.888], [-26.317, 0.794, 9.888], [-20.469, 3.96, 9.888], [-14.621, 3.96, 9.888], [-8.772, 3.96, 9.888], [-2.924, 3.96, 9.888], [-26.317, 3.96, 9.888], [-2.925, 4.753, 7.021], [-26.318, 4.753, 7.021], [-20.47, 4.753, 7.021], [-14.621, 4.753, 7.021], [-8.773, 4.753, 7.021], [-2.925, 1.587, 7.021], [-26.318, 1.587, 7.021], [-20.47, 1.587, 7.021], [-14.621, 1.587, 7.021], [-8.773, 1.587, 7.021], [-23.393, 5.544, 7.021], [-17.545, 5.544, 7.021], [-11.697, 5.544, 7.021], [-5.848, 5.544, 7.021], [0.0, 5.544, 7.021], [-23.393, 2.378, 7.021], [-17.545, 2.378, 7.021], [-11.697, 2.378, 7.021], [-5.848, 2.378, 7.021], [0.0, 2.378, 7.021]]}}, {"contact_thickness": "5 planes", "contact_strains": [-0.0001, -0.0008], "area_A2": 185.13, "weight": 0.5, "values": {"electron_barrier_eV": 0.201, "hole_barrier_eV": 2.262, "work_function_of_slab_underside_eV": 4.162, "vacuum_level_change_on_adding_sheet_eV": 0.987, "rigid_work_of_separation_J_per_m2": 0.457, "spacing_between_outer_planes_A": 2.917}, "largest_force_eV_per_A": 0.035, "structure_from_learned_potential": {"cell_A": [[-0.0, 6.331, 0.0], [-29.242, 0.0, 0.0], [0.0, 0.0, 31.664]], "symbols": ["Sn", "S", "S", "Sn", "S", "S", "Sn", "S", "S", "Sn", "S", "S", "Sn", "S", "S", "Sn", "S", "S", "Sn", "S", "S", "Sn", "S", "S", "Sn", "S", "S", "Sn", "S", "S", "Sn", "S", "S", "Sn", "S", "S", "Sn", "S", "S", "Sn", "S", "S", "Sn", "S", "S", "Sn", "S", "S", "Sn", "Sn", "Sn", "Sn", "Sn", "Sn", "Sn", "Sn", "Sn", "Sn", "Sn", "Sn", "Sn", "Sn", "Sn", "Sn", "Sn", "Sn", "Sn", "Sn", "Sn", "Sn", "Sn", "Sn", "Sn", "Sn", "Sn", "Sn", "Sn", "Sn", "Sn", "Sn", "Sn", "Sn", "Sn", "Sn", "Sn", "Sn", "Sn", "Sn", "Sn", "Sn", "Sn", "Sn", "Sn", "Sn", "Sn", "Sn", "Sn", "Sn", "Sn", "Sn", "Sn", "Sn", "Sn", "Sn", "Sn", "Sn", "Sn", "Sn", "Sn", "Sn", "Sn", "Sn", "Sn", "Sn", "Sn", "Sn", "Sn", "Sn", "Sn", "Sn", "Sn", "Sn", "Sn", "Sn", "Sn", "Sn", "Sn", "Sn", "Sn", "Sn", "Sn", "Sn", "Sn", "Sn", "Sn", "Sn", "Sn", "Sn", "Sn", "Sn", "Sn", "Sn", "Sn", "Sn", "Sn", "Sn", "Sn", "Sn"], "positions_A": [[-36.951, 5.037, 23.185], [-36.939, 7.149, 24.648], [-35.114, 6.102, 21.671], [-38.759, 8.204, 23.191], [-38.772, 10.318, 24.647], [-36.944, 9.255, 21.678], [-33.277, 5.036, 23.184], [-33.289, 7.148, 24.648], [-31.459, 6.094, 21.678], [-35.113, 8.211, 23.197], [-35.114, 10.328, 24.641], [-33.284, 9.254, 21.678], [-29.622, 5.042, 23.199], [-29.634, 7.159, 24.647], [-27.8, 6.087, 21.686], [-31.468, 8.204, 23.191], [-31.457, 10.319, 24.647], [-29.623, 9.264, 21.676], [-25.981, 5.042, 23.21], [-25.976, 7.16, 24.656], [-24.144, 6.093, 21.689], [-27.802, 8.201, 23.189], [-27.806, 10.311, 24.658], [-25.974, 9.266, 21.688], [-22.33, 5.036, 23.199], [-22.319, 7.147, 24.664], [-20.494, 6.103, 21.69], [-24.137, 8.203, 23.204], [-24.151, 10.317, 24.662], [-22.323, 9.254, 21.691], [-18.657, 5.036, 23.197], [-18.665, 7.147, 24.662], [-16.844, 6.094, 21.684], [-20.492, 8.209, 23.214], [-20.492, 10.328, 24.656], [-18.665, 9.253, 21.689], [-15.004, 5.042, 23.205], [-15.011, 7.159, 24.652], [-13.187, 6.088, 21.684], [-16.849, 8.204, 23.201], [-16.835, 10.318, 24.658], [-15.011, 9.266, 21.685], [-11.363, 5.043, 23.198], [-11.353, 7.16, 24.646], [-9.527, 6.094, 21.679], [-13.184, 8.202, 23.187], [-13.181, 10.312, 24.655], [-11.362, 9.265, 21.674], [-23.394, 3.551, 18.593], [-17.554, 3.548, 18.588], [-11.697, 3.563, 18.664], [-5.854, 3.539, 18.558], [-0.011, 3.563, 18.661], [-23.406, 0.391, 18.622], [-17.544, 0.392, 18.627], [-11.704, 0.376, 18.566], [-5.855, 0.402, 18.679], [-0.005, 0.378, 18.568], [-14.629, 3.491, 18.639], [-8.772, 3.482, 18.561], [-2.935, 3.486, 18.557], [-26.32, 3.485, 18.642], [-20.474, 3.474, 18.524], [-14.621, 0.324, 18.544], [-8.783, 0.317, 18.591], [-2.926, 0.321, 18.599], [-26.329, 0.318, 18.539], [-20.476, 0.311, 18.671], [-26.318, 1.584, 15.792], [-20.469, 1.584, 15.792], [-14.621, 1.584, 15.792], [-8.773, 1.584, 15.792], [-2.924, 1.584, 15.792], [-26.318, 4.75, 15.792], [-20.469, 4.75, 15.792], [-14.621, 4.75, 15.792], [-8.773, 4.75, 15.792], [-2.924, 4.75, 15.792], [-17.545, 2.376, 15.791], [-11.696, 2.376, 15.791], [-5.848, 2.376, 15.791], [-29.241, 2.376, 15.791], [-23.393, 2.376, 15.791], [-17.545, 5.541, 15.791], [-11.696, 5.541, 15.791], [-5.848, 5.541, 15.791], [-29.241, 5.541, 15.791], [-23.393, 5.541, 15.791], [-0.0, 0.003, 12.836], [-23.394, 0.003, 12.836], [-17.545, 0.003, 12.836], [-11.697, 0.003, 12.836], [-5.849, 0.003, 12.836], [-0.0, 3.168, 12.836], [-23.394, 3.168, 12.836], [-17.545, 3.168, 12.836], [-11.697, 3.168, 12.836], [-5.849, 3.168, 12.836], [-20.469, 0.794, 12.835], [-14.621, 0.794, 12.835], [-8.772, 0.794, 12.835], [-2.924, 0.794, 12.835], [-26.317, 0.794, 12.835], [-20.469, 3.96, 12.835], [-14.621, 3.96, 12.835], [-8.772, 3.96, 12.835], [-2.924, 3.96, 12.835], [-26.317, 3.96, 12.835], [-2.925, 4.753, 9.896], [-26.318, 4.753, 9.896], [-20.47, 4.753, 9.896], [-14.621, 4.753, 9.896], [-8.773, 4.753, 9.896], [-2.925, 1.587, 9.896], [-26.318, 1.587, 9.896], [-20.47, 1.587, 9.896], [-14.621, 1.587, 9.896], [-8.773, 1.587, 9.896], [-23.393, 5.544, 9.896], [-17.545, 5.544, 9.896], [-11.697, 5.544, 9.896], [-5.848, 5.544, 9.896], [0.0, 5.544, 9.896], [-23.393, 2.378, 9.896], [-17.545, 2.378, 9.896], [-11.697, 2.378, 9.896], [-5.848, 2.378, 9.896], [0.0, 2.378, 9.896], [-5.849, 3.171, 7.001], [-0.001, 3.171, 7.001], [-23.394, 3.171, 7.001], [-17.546, 3.171, 7.001], [-11.697, 3.171, 7.001], [-5.849, 0.006, 7.001], [-0.001, 0.006, 7.001], [-23.394, 0.006, 7.001], [-17.546, 0.006, 7.001], [-11.697, 0.006, 7.001], [-26.318, 3.963, 7.0], [-20.469, 3.963, 7.0], [-14.621, 3.963, 7.0], [-8.773, 3.963, 7.0], [-2.924, 3.963, 7.0], [-26.318, 0.797, 7.0], [-20.469, 0.797, 7.0], [-14.621, 0.797, 7.0], [-8.773, 0.797, 7.0], [-2.924, 0.797, 7.0]]}, "structure_after_dft": {"cell_A": [[-0.0, 6.331, 0.0], [-29.242, 0.0, 0.0], [0.0, 0.0, 31.664]], "symbols": ["Sn", "S", "S", "Sn", "S", "S", "Sn", "S", "S", "Sn", "S", "S", "Sn", "S", "S", "Sn", "S", "S", "Sn", "S", "S", "Sn", "S", "S", "Sn", "S", "S", "Sn", "S", "S", "Sn", "S", "S", "Sn", "S", "S", "Sn", "S", "S", "Sn", "S", "S", "Sn", "S", "S", "Sn", "S", "S", "Sn", "Sn", "Sn", "Sn", "Sn", "Sn", "Sn", "Sn", "Sn", "Sn", "Sn", "Sn", "Sn", "Sn", "Sn", "Sn", "Sn", "Sn", "Sn", "Sn", "Sn", "Sn", "Sn", "Sn", "Sn", "Sn", "Sn", "Sn", "Sn", "Sn", "Sn", "Sn", "Sn", "Sn", "Sn", "Sn", "Sn", "Sn", "Sn", "Sn", "Sn", "Sn", "Sn", "Sn", "Sn", "Sn", "Sn", "Sn", "Sn", "Sn", "Sn", "Sn", "Sn", "Sn", "Sn", "Sn", "Sn", "Sn", "Sn", "Sn", "Sn", "Sn", "Sn", "Sn", "Sn", "Sn", "Sn", "Sn", "Sn", "Sn", "Sn", "Sn", "Sn", "Sn", "Sn", "Sn", "Sn", "Sn", "Sn", "Sn", "Sn", "Sn", "Sn", "Sn", "Sn", "Sn", "Sn", "Sn", "Sn", "Sn", "Sn", "Sn", "Sn", "Sn", "Sn", "Sn", "Sn", "Sn", "Sn", "Sn"], "positions_A": [[-36.962, 5.007, 23.075], [-36.93, 7.112, 24.542], [-35.111, 6.081, 21.552], [-38.75, 8.172, 23.084], [-38.777, 10.286, 24.543], [-36.942, 9.24, 21.551], [-33.262, 5.006, 23.075], [-33.294, 7.111, 24.543], [-31.448, 6.068, 21.556], [-35.111, 8.203, 23.091], [-35.111, 10.327, 24.536], [-33.28, 9.24, 21.552], [-29.613, 5.028, 23.095], [-29.621, 7.147, 24.546], [-27.79, 6.072, 21.569], [-31.472, 8.172, 23.086], [-31.447, 10.288, 24.544], [-29.613, 9.242, 21.56], [-25.978, 5.005, 23.114], [-25.97, 7.131, 24.563], [-24.132, 6.07, 21.582], [-27.787, 8.171, 23.086], [-27.814, 10.27, 24.558], [-25.962, 9.225, 21.578], [-22.321, 5.005, 23.105], [-22.333, 7.106, 24.577], [-20.491, 6.056, 21.592], [-24.131, 8.178, 23.107], [-24.134, 10.287, 24.57], [-22.316, 9.232, 21.59], [-18.663, 5.004, 23.104], [-18.649, 7.106, 24.577], [-16.851, 6.07, 21.581], [-20.491, 8.169, 23.134], [-20.492, 10.3, 24.576], [-18.668, 9.232, 21.589], [-15.003, 5.005, 23.112], [-15.013, 7.13, 24.562], [-13.192, 6.072, 21.567], [-16.852, 8.18, 23.106], [-16.847, 10.29, 24.568], [-15.021, 9.226, 21.576], [-11.368, 5.03, 23.094], [-11.36, 7.15, 24.544], [-9.533, 6.069, 21.554], [-13.198, 8.171, 23.084], [-13.169, 10.271, 24.556], [-11.368, 9.243, 21.558], [-23.394, 3.305, 18.617], [-17.54, 3.299, 18.615], [-11.683, 3.314, 18.712], [-5.849, 3.269, 18.6], [-0.014, 3.315, 18.707], [-23.4, 0.154, 18.651], [-17.534, 0.151, 18.657], [-11.688, 0.11, 18.602], [-5.848, 0.148, 18.726], [-0.007, 0.113, 18.602], [-14.622, 3.948, 18.686], [-8.751, 3.944, 18.64], [-2.946, 3.945, 18.636], [-26.315, 3.946, 18.687], [-20.466, 3.946, 18.621], [-14.604, 0.781, 18.624], [-8.783, 0.778, 18.662], [-2.912, 0.779, 18.666], [-26.331, 0.78, 18.621], [-20.467, 0.78, 18.702], [-26.318, 1.584, 15.763], [-20.469, 1.584, 15.763], [-14.621, 1.584, 15.763], [-8.773, 1.584, 15.763], [-2.924, 1.584, 15.763], [-26.318, 4.75, 15.763], [-20.469, 4.75, 15.763], [-14.621, 4.75, 15.763], [-8.773, 4.75, 15.763], [-2.924, 4.75, 15.763], [-17.545, 2.376, 15.762], [-11.696, 2.376, 15.762], [-5.848, 2.376, 15.762], [-29.241, 2.376, 15.762], [-23.393, 2.376, 15.762], [-17.545, 5.541, 15.762], [-11.696, 5.541, 15.762], [-5.848, 5.541, 15.762], [-29.241, 5.541, 15.762], [-23.393, 5.541, 15.762], [-0.0, 0.003, 12.875], [-23.394, 0.003, 12.875], [-17.545, 0.003, 12.875], [-11.697, 0.003, 12.875], [-5.849, 0.003, 12.875], [-0.0, 3.168, 12.875], [-23.394, 3.168, 12.875], [-17.545, 3.168, 12.875], [-11.697, 3.168, 12.875], [-5.849, 3.168, 12.875], [-20.469, 0.794, 12.874], [-14.621, 0.794, 12.874], [-8.772, 0.794, 12.874], [-2.924, 0.794, 12.874], [-26.317, 0.794, 12.874], [-20.469, 3.96, 12.874], [-14.621, 3.96, 12.874], [-8.772, 3.96, 12.874], [-2.924, 3.96, 12.874], [-26.317, 3.96, 12.874], [-2.925, 4.753, 9.968], [-26.318, 4.753, 9.968], [-20.47, 4.753, 9.968], [-14.621, 4.753, 9.968], [-8.773, 4.753, 9.968], [-2.925, 1.587, 9.968], [-26.318, 1.587, 9.968], [-20.47, 1.587, 9.968], [-14.621, 1.587, 9.968], [-8.773, 1.587, 9.968], [-23.393, 5.544, 9.967], [-17.545, 5.544, 9.967], [-11.697, 5.544, 9.967], [-5.848, 5.544, 9.967], [0.0, 5.544, 9.967], [-23.393, 2.378, 9.967], [-17.545, 2.378, 9.967], [-11.697, 2.378, 9.967], [-5.848, 2.378, 9.967], [0.0, 2.378, 9.967], [-5.849, 3.171, 7.115], [-0.001, 3.171, 7.115], [-23.394, 3.171, 7.115], [-17.546, 3.171, 7.115], [-11.697, 3.171, 7.115], [-5.849, 0.006, 7.115], [-0.001, 0.006, 7.115], [-23.394, 0.006, 7.115], [-17.546, 0.006, 7.115], [-11.697, 0.006, 7.115], [-26.318, 3.963, 7.115], [-20.469, 3.963, 7.115], [-14.621, 3.963, 7.115], [-8.773, 3.963, 7.115], [-2.924, 3.963, 7.115], [-26.318, 0.797, 7.115], [-20.469, 0.797, 7.115], [-14.621, 0.797, 7.115], [-8.773, 0.797, 7.115], [-2.924, 0.797, 7.115]]}}], "notes_on_the_results": {"notes": ["in the slab's own method the sheet's conduction edge lies at −0.02 eV from the Fermi level, so with 0.1 eV of smearing electrons enter that band and hold the Fermi level there; the electron barrier uses HSE06's edge with its spin–orbit shift, which lies at +0.23 eV from that one"]}, "run_times": ["starting structure from the learned potential PET-MAD, 2 runs (128 to 148 atoms): 58 to 83 s each on 16 vCPUs (AMD EPYC).", "r²SCAN+rVV10 relaxation in our DFT code, 2 runs (128 to 148 atoms): 1,770 to 5,178 s each on 60 vCPUs (Intel Xeon).", "r²SCAN+rVV10 single point in our DFT code, 2 runs (128 to 148 atoms): 327 to 919 s each on 60 vCPUs (AMD EPYC, Intel Xeon).", "r²SCAN+rVV10 single points on the whole and its two parts in our DFT code, 2 runs (128 to 148 atoms): 320 to 462 s each on 60 vCPUs (AMD EPYC)."]}